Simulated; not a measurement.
{"formula": "CaC2S2O6F6", "space_group": "R-3", "property": "orbital make-up of the electronic states", "method": {"name": "r²SCAN+rVV10, with Löwdin's projections of the states", "program": "our DFT code", "known_error": "In our tests on 61 crystals, our DFT code and VASP agreed within 0.05 eV on a centre and 1 point on a share nine times in ten, but another choice of orbitals often changes a share by 10 to 60% of itself, and typically moves a centre by 0.1 eV, or by 0.3 for an early metal's d and 0.7 for a metal's p."}, "notes": ["Our DFT code projects the states on free atoms' orbitals, made orthogonal by Löwdin's method, and our own script averages over energy, so counts and shares are approximate.", "A shell's centre is the mean energy of the middle 80% of its filled states, over all its element's atoms, and its marks are the means around their 10% and 90% points. Its count includes its share of the bonds, so a formally empty shell has one too.", "Energies are from the valence-band top, and states are counted down to −12 eV. A shell may have gaps between its marks, so its centre is a mean and needn't be a level. Weight in a distant band can pull a mark far out, and the centre too.", "The shares of the highest filled and the lowest empty state are means over any states that are degenerate with them. Those within 0.3 eV can differ, since a flatter band nearby can outweigh that state.", "The empty d shell of Ca is projected on for the shares, and not for the counts.", "The d shell of Ca is wide enough to take in part of the neighbours' states, so its weight in the filled states can be too high.", "The remaining notes are on the crystal's structure and ground state.", "The gap in r²SCAN+rVV10 is typically 20 to 30% too narrow, by our tests."], "caution": "Some of these results are doubtful; see the notes after them.", "values": {"filled_shells": {"C 2p": {"electrons_per_atom": 1.6, "centre_eV": -7.58, "lower_mark_eV": -10.6, "upper_mark_eV": -1.4}, "S 3p": {"electrons_per_atom": 1.6, "centre_eV": -6.33, "lower_mark_eV": -11.6, "upper_mark_eV": -3.6}, "O 2p": {"electrons_per_atom": 4.9, "centre_eV": -2.45, "lower_mark_eV": -6.0, "upper_mark_eV": -0.3}, "F 2p": {"electrons_per_atom": 5.3, "centre_eV": -4.71, "lower_mark_eV": -8.6, "upper_mark_eV": -2.6}}, "shares_within_0.3_eV_of_the_valence_band_top_percent": {"O 2p": 96, "F 2p": 1, "Ca 3d": 1, "C 2p": 1, "the rest": 2}, "shares_within_0.3_eV_of_the_conduction_band_bottom_percent": {"O 2p": 9, "S 3p": 5, "Ca 3d": 4, "C 2p": 3, "F 2p": 1, "the rest": 77}, "shares_of_the_highest_filled_state_percent": {"O 2p": 99, "the rest": 1}, "shares_of_the_lowest_empty_state_percent": {"O 2p": 8, "Ca 3d": 5, "S 3p": 5, "C 2p": 3, "F 2p": 1, "the rest": 78}}, "structure": {"cell": {"a": 5.236, "c": 31.18}, "sites": [["Ca", "3a", 0, 0, 0], ["C", "6c", 0, 0, 0.2182], ["S", "6c", 0, 0, 0.2773], ["O", "18f", 0.0536, 0.4098, 0.3778], ["F", "18f", 0.0325, 0.254, 0.204]], "relaxed_in": "r²SCAN+rVV10", "starting_structure": "a calculated one from the Materials Cloud three-dimensional crystals database, as copied in the data set Massive Atomic Diversity"}, "ground_state": {"method": "r²SCAN+rVV10", "program": "our DFT code", "energy_above_hull_meV_per_atom": 152, "magnetic_order": "none"}, "notes_on_the_results": {"notes": ["What a shell has below the lowest energy that is counted, as in the 2s bands of N, O and F, is left out, so its count can be short. That limit may run through a band here, so the marks and centres of C 2p and S 3p may depend on it.", "The rest of the states lies in shells that aren't named, such as most elements' outer s, or in no orbital, as between the atoms. At the conduction-band bottom it is so large that the named shells are a poor description. Most metals' empty p shells aren't projected on, so their neighbours' counts and shares take in part of that weight."]}, "run_times": {"this_property": ["Our DFT code, r²SCAN+rVV10 single point with density of states, 2 runs (17 atoms, 6×6×6 k-mesh, 13×13×13 k-mesh for the density of states): 31 to 35 s each on 16 vCPUs (AMD EPYC).", "Of these, the runs added for the analysis of the shells (methods run: r²SCAN+rVV10) used 8.3 vCPU-minutes.", "Of these, the runs added for the analysis of the band edges (methods run: r²SCAN+rVV10) used 9.3 vCPU-minutes.", "A calculation may also rest on runs that weren't added for it."]}}